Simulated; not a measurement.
{"formula": "CuFe2S3", "space_group": "Pnma", "property": "relaxed structure and ground state", "method": {"name": "r²SCAN+rVV10", "program": "dft", "in_general": "The crystal is relaxed with density functional theory in a plane-wave PAW code, using r²SCAN+rVV10, with spin. That is r²SCAN, a meta-GGA functional, with the nonlocal rVV10 term for dispersion forces. DFT starts from a learned potential's guess (PET-MAD or PET-OMat) where that lies near the starting structure, and from the starting structure too where the guess goes far. A few collinear magnetic orders are tried wherever a moment survives, and the relaxation keeps the starting symmetry unless such an order lowers it. All this is at 0 K, for perfectly ordered crystals, without zero-point energy, spin–orbit coupling or a Hubbard U."}, "values": {"volume_Å3_per_atom": 18.1, "density_g_per_cm3": 4.15, "formation_energy_eV_per_atom": -0.546, "cohesive_energy_eV_per_atom": 4.41, "band_gap_eV": 0.76, "least_direct_gap_eV": 0.82, "magnetic_order": "antiferromagnetic", "net_spin_moment_μB_per_formula_unit": 0.0, "largest_atomic_spin_moment_μB": 3.21}, "structure": {"cell": {"a": 6.191, "b": 10.968, "c": 6.396}, "sites": [["Cu", "4c", 0.116, 0.25, 0.0807], ["Fe", "8d", 0.1299, 0.0859, 0.5838], ["S", "4c", 0.2514, 0.25, 0.4097], ["S", "8d", 0.2394, 0.585, 0.4117]], "relaxed_in": "r²SCAN+rVV10", "starting_structure": "a measured one from the Crystallography Open Database", "before_relaxation": {"space_group": "Pnma", "cell": {"a": 6.22, "b": 11.1, "c": 6.46}, "sites": [["Cu", "4c", 0.1227, 0.25, 0.0836], ["Fe", "8d", 0.1366, 0.0871, 0.5852], ["S", "4c", 0.2577, 0.25, 0.4143], ["S", "8d", 0.233, 0.5846, 0.4116]]}}, "measured": ["Measured at an unlisted temperature: a = 6.220 Å, b = 11.100 Å and c = 6.460 Å (McCammon et al., American Mineralogist 77, 937, 1992; COD 9001495). The relaxed volume is 2.6% smaller. In the measured cell, the relaxed fractional coordinates put every atom within 0.05 Å of its measured place."], "notes_on_the_results": {"notes": ["Relaxed CuFe₂S₃: space group Pnma, 24 atoms in the primitive cell, 18.10 Å³ per atom, 4.15 g/cm³", "Neighbours: Cu has 4 S (1 at 2.26, 1 at 2.27 and 2 at 2.29 Å) [CuS₄ tetrahedron, angles 104 to 114°]. Fe has 4 S (2 at 2.25, 1 at 2.28 and 1 at 2.29 Å) and 1 Fe at 2.70 Å [FeS₄ tetrahedron]. S1 has 2 Fe at 2.25 Å and 2 Cu at 2.26 and 2.27 Å. S2 has 3 Fe (1 at 2.25, 1 at 2.28 and 1 at 2.29 Å) and 1 Cu at 2.29 Å. The shortest Cu–Fe distance is 3.65 Å and Cu–Cu 3.78 Å.", "Formation energy: −0.546 eV per atom, from fcc Cu (space group Fm-3m), ferromagnetic bcc Fe (space group Im-3m) and orthorhombic S₈ (space group Fddd).", "Magnetism: antiferromagnetic, with no net moment. Spins are parallel out to 2.70 Å, and opposed in all of the Fe–Fe pairs at 3.60 Å and in all at 3.76 Å. The moments within atomic spheres, whose radii are about 0.4 of each atom's shortest bond and so grow with it, are Fe ±3.21, S2 ±0.04 μB.", "This is the lowest state found from 36 collinear starts. On the structure relaxed from parallel spins, rougher runs with fewer k-points give the states these energies in meV per Fe, by the share of Fe–Fe pairs that are opposed: this order (none at 2.73 Å, all at 3.67 Å and all at 3.75 Å), −356; none at 2.73 Å, none at 3.67 Å and all at 3.75 Å, −273; 1/4 at 2.73 Å, 3/4 at 3.67 Å and 3/4 at 3.75 Å, −262; none at 2.73 Å, all at 3.67 Å and half at 3.75 Å, −231; all at 2.73 Å, all at 3.67 Å and none at 3.75 Å, −167; parallel, 0. With each relaxed and with the full k-points, this state lies 391 meV per Fe below parallel spins. The list leaves out further states, from −230 up. In the list, the states at −167 and 0 are metals.", "Band gap (r²SCAN+rVV10): 0.76 eV, indirect, from a point near k = (0, 0.08, 0.33) to a point near k = (0.44, 0.37, 0.49). The least direct gap is 0.82 eV, at the zone-boundary point k = (0, 0.5, 0.5). Here k is in the reciprocal axes of the conventional cell."]}, "run_times": {"this_calculation": ["r²SCAN+rVV10 single point (24 atoms, 24 k-points, spin-polarised): 35 s on 4 vCPUs (AMD EPYC).", "r²SCAN+rVV10 single point, 36 runs: from 7 s (24 atoms, 72 k-points, light settings) to 2.6 min (24 atoms, 72 k-points, spin-polarised, light settings) on 16 vCPUs, summing to 39 min.", "r²SCAN+rVV10 relaxation, 3 runs (24 atoms, spin-polarised): from 26 s to 55 s (both of those: 48 k-points, 6 steps) on 16 vCPUs, summing to 2.2 min.", "r²SCAN+rVV10 single point, 3 runs (24 atoms, 72 k-points, spin-polarised, light settings): 68 s to 1.9 min each on 16 vCPUs, summing to 4.2 min.", "r²SCAN+rVV10 single point with band energies, 6 runs (24 atoms, 90 k-points, spin-polarised): from 22 s (bands at 8 k-points) to 81 s (bands at 119 k-points) on 16 vCPUs, summing to 4.6 min.", "Together these used 13 vCPU-hours."]}}